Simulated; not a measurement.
{"title": "On fluorinated anatase TiO₂(101), with 10.3 F per nm², one Ti atom takes 2 HCOO in exchange for the surface's halide", "sort": "ligand exchange", "process": "A model of a step in thermal atomic layer etching. Materials and reagents are varied systematically, so this pair needn't be a known or workable etch.", "surface": "fluorinated anatase TiO₂(101), with 10.3 F per nm². The reacting atom is one of the top Ti atoms, chosen for its bonds to F. It starts with 4 O and 2 F as neighbours, of which 1 F is terminal.", "notation": "Each energy is that of its equation's right side less the left, so it's negative where energy is released. What isn't in square brackets is a gas.", "series": [{"series": "On fluorides and fluorinated surfaces, a metal atom takes 2 HCOO in exchange for the surface's halide", "what_changes": "the surface", "here": "fluorinated anatase TiO₂(101), with 10.3 F per nm²"}, {"series": "On fluorinated anatase TiO₂(101), with 10.3 F per nm², one Ti atom takes 2 of an anionic ligand in exchange for the surface's halide", "what_changes": "the ligand", "here": "HCOO"}, {"series": "On fluorinated anatase TiO₂(101), with 10.3 F per nm², one Ti atom takes one HCOO after another", "what_changes": "their number", "here": 2}], "method": {"slab": "The slab was cut from the bulk crystal, with 4 corrugated layers, of which the lowest is held. Some of the top layer's O were each exchanged for two F, at places that were sought with the learned potential PET-MAD and ranked in r²SCAN+rVV10. Its back has the same ending, which is held too. For this record DFT relaxed all but the 42 held atoms of the slab's 156 (Ti₄₈O₈₄F₂₄), in a periodic cell of 11.33 by 10.25 Å at 90° (1.16 nm²) that is 35 Å high.", "dft": "Plane-wave PAW DFT in our DFT code, with a cutoff of 570 eV (around which the plane waves fade out), a 2×2 mesh of k-points shifted from Γ by 0.5 and 0.5 of a step, Gaussian smearing of 0.02 eV and a dipole correction. Each gas is one molecule in a box, at the same cutoff. Structures were converged on r²SCAN+rVV10's own forces, to 0.03 eV/Å unless a doubt says otherwise, by our optimiser, in which a learned potential only chooses the next point. Each energy is then a single point with a search for lower electronic states, magnetic ones included. The values in HSE06-D3(BJ), rev-vdW-DF2, RPBE and ωB97M-V are such single points on r²SCAN+rVV10's structures, and not those methods' own minima or saddles. RPBE has no dispersion term, so can put a state that dispersion binds, as it does a large adsorbed molecule, far too high.", "search": "Each changed surface was searched with the potential PET-MAD-S 1.6, learned from r²SCAN without spin, with D3(BJ) added, in 144 to 576 relaxations from random starts, short hot dynamics, ligands placed anew and hops of anions. Only forms in which every ligand is whole and bonded to the reacting atom, and no other metal atom has moved by over 1.6 Å, were counted. Those counts include a deeper search, from new starts and with more moves of anions, for the surface with 2 HCOO on its Ti atom and 2 F fewer and the surface without its Ti atom and 4 F. The vacancy was also searched without the limit on moves, which found nothing over 0.1 eV below the given form. More starts were then made from these states' forms and their relatives' (with other ligands, or more or fewer, on this slab or a like one), and most were first relaxed and ranked with a second learned potential. Such a start led DFT to the given form of [the surface without its Ti atom and 4 F]. This record's counts and times leave out that ranking, and the starts that weren't kept. Molecules' shapes and spins were searched with the learned potential OrbMol-v2. DFT relaxed the lowest one or few of each, and its own lowest is given. A lower form may exist."}, "known_errors": ["This sort missed our check against the temperatures at which chlorosilanes and TiCl₄ begin to etch fluoride powders, which tests only an order. Over 17 cases, the energy of an atom's whole removal from one flat face in r²SCAN+rVV10 put 28 of 38 like pairs (74%) in the measured order, where the mark was 75% and chance gives 50%. Those cases rest on seven slabs, and no other ligand or sort of surface was tested.", "A search with twice the effort and another seed led DFT to a form of one of the changed surfaces over 0.1 eV lower in 11 of 46 repeated cases (by up to 1.33 eV). Those repeats were made without any deeper search. On halides, slabs with 1.5 to 2.1 times the atoms changed 12 cases' energies by 0.076 eV on average (2.1% of their mean size), and by at most 0.22. VASP, on the same structures and where it found the same total moments, changed 26 cases' energies by 0.035 eV on average (1.3% of their mean size), and by at most 0.18. A finer k-mesh changed 24 cases' energies by 0.007 eV on average (0.2% of their mean size), and by at most 0.08.", "With two or more ligands on the atom, one search alone can miss a far lower form. ", "Molecules and crystals passed our check of the changes between like cases, against measured or tabulated enthalpies, which include the vibrations that these energies lack. r²SCAN+rVV10's mean errors, with their shares of the enthalpies' mean size, were 0.17 eV (5%) for 19 sublimations of halides, 0.10 eV (9%) for 13 gaseous dimers and adducts, 0.31 eV (33%) for 9 gas reactions that each exchange two to four F for Cl (half of it from InF₃ alone) and 0.33 eV (35%) for 4 reactions that form gaseous acetylacetonates. In the first two groups its values mostly lie above the enthalpies. On r²SCAN+rVV10's structures the four shares were 4, 8, 50 and 52% in HSE06-D3(BJ); 11, 10, 39 and 46% in rev-vdW-DF2; 43, 42, 41 and 53% in RPBE; 4, 5, 35 and 24% in ωB97M-V.", "Energies are electronic ones, extrapolated to no smearing, with no zero-point, thermal or entropy terms and no spin–orbit coupling. They hold for this slab and coverage, and the slab's size wasn't varied for this case.", "These are differences between minima. No barrier was calculated, nor any decomposition of the ligands, and each gas is the one written molecule, though some would condense or form larger ones."], "values": [{"quantity": "energy to take up the last ligand from its acid", "definition": "[the surface with 1 HCOO on its Ti atom and 1 F fewer] + HCOOH → [the surface with 2 HCOO on its Ti atom and 2 F fewer] + HF", "eV": {"r²SCAN+rVV10": 0.27, "HSE06-D3(BJ)": 0.46, "rev-vdW-DF2": 0.31, "RPBE": 0.71, "ωB97M-V": 0.35}, "agreement": "The 4 methods with dispersion agree on the sign, and span 0.19 eV, or 70% of r²SCAN+rVV10's value. RPBE, without dispersion, has the same sign as r²SCAN+rVV10."}, {"quantity": "energy for the atom to leave with its ligands", "definition": "[the surface with 2 HCOO on its Ti atom and 2 F fewer] → [the surface without its Ti atom and 4 F] + TiF₂(HCOO)₂", "eV": {"r²SCAN+rVV10": 3.46, "HSE06-D3(BJ)": 3.45, "rev-vdW-DF2": 2.82, "RPBE": 0.71, "ωB97M-V": 3.43}, "agreement": "The 4 methods with dispersion agree on the sign, and span 0.64 eV, or 18% of r²SCAN+rVV10's value. RPBE, without dispersion, has the same sign as r²SCAN+rVV10."}, {"quantity": "energy for the atom to leave as its plain halide", "definition": "[the starting surface] → [the surface without its Ti atom and 4 F] + TiF₄", "eV": {"r²SCAN+rVV10": 3.5, "HSE06-D3(BJ)": 3.53, "rev-vdW-DF2": 2.78, "RPBE": 1.11, "ωB97M-V": 3.47}, "agreement": "The 4 methods with dispersion agree on the sign, and span 0.75 eV, or 21% of r²SCAN+rVV10's value. RPBE, without dispersion, has the same sign as r²SCAN+rVV10."}, {"quantity": "energy of the whole removal from this site", "definition": "[the starting surface] + 2 HCOOH → [the surface without its Ti atom and 4 F] + TiF₂(HCOO)₂ + 2 HF", "eV": {"r²SCAN+rVV10": 4.18, "HSE06-D3(BJ)": 4.31, "rev-vdW-DF2": 3.6, "RPBE": 2.3, "ωB97M-V": 4.19}, "agreement": "The 4 methods with dispersion agree on the sign, and span 0.71 eV, or 17% of r²SCAN+rVV10's value. RPBE, without dispersion, has the same sign as r²SCAN+rVV10."}], "notes": ["Around the vacancy, 1 of the surface's own O has changed site. That state's energy includes this, on which the methods can differ much."], "states": {"about": "All of these are r²SCAN+rVV10's, unless a key names another method. An atom's number is its place in the cell, and a bonded neighbour is any atom within about 1.3 times the sum of the covalent radii. A slab's gap and edges are those of the whole thin slab at its k-points, surface states and underside included, so they aren't the material's own. Those points omit Γ, so they can overstate even the slab's gap, and serve only to compare states. Where a molecule has no bound empty level, its LUMO is a state of its box. The dipole is the whole cell's, and is positive where its positive end is on top. Numbers differ from state to state. Positions are those of the reacting atom, its ligands and their bonded neighbours, or of the atoms around a vacancy, with the vacuum along +z.", "each": [{"state": "the starting surface", "formula": "Ti₄₈O₈₄F₂₄", "bonded_neighbours_Å": {"Ti144": "F156 1.75, F150 1.99, O138 1.93, O137 1.93, O131 1.97, O118 2.07"}, "bonds_that_tie_it_to_the_surface_Å": {"Ti144": [1.93, 1.93, 1.97, 1.99, 2.07]}, "bader_charges_e": {"Ti144": 2.42}, "gap_eV": {"r²SCAN+rVV10": 2.98, "HSE06-D3(BJ)": 4.13}, "band_edges_from_the_vacuum_eV": {"r²SCAN+rVV10": {"highest_filled": -9.61, "lowest_empty": -6.63}, "HSE06-D3(BJ)": {"highest_filled": -10.48, "lowest_empty": -6.35}}, "dipole_e_Å": -0.02, "positions_Å": "O118 7.54 7.32 17.61; O131 7.54 4.38 18.50; O137 9.43 5.88 19.04; O138 5.65 5.88 19.03; Ti144 7.54 6.17 19.33; F150 7.54 8.07 19.91; F156 7.54 5.75 21.02"}, {"state": "the surface with 1 HCOO on its Ti atom and 1 F fewer", "formula": "Ti₄₈CHO₈₆F₂₃", "other_starts_relaxed_by_dft_lie_higher_by_eV": [0.06, 0.11, 0.13], "bonded_neighbours_Å": {"Ti144": "F155 1.75, O138 1.94, O137 1.94, O131 1.99, O158 2.02, O118 2.06"}, "bonds_that_tie_it_to_the_surface_Å": {"Ti144": [1.94, 1.94, 1.99, 2.06]}, "ligands'_bonds_to_metal_atoms_Å": ["HCOO: O158–Ti124 2.05, O158–Ti144 2.02"], "rise_from_its_starting_place_Å": 0.01, "bader_charges_e": {"Ti144": 2.4, "O156": -1.15, "O158": -1.21, "sum over the ligands": -0.6}, "gap_eV": {"r²SCAN+rVV10": 2.05, "HSE06-D3(BJ)": 3.23}, "dipole_e_Å": 0.04}, {"state": "the surface with 2 HCOO on its Ti atom and 2 F fewer", "formula": "Ti₄₈C₂H₂O₈₈F₂₂", "other_starts_relaxed_by_dft_lie_higher_by_eV": [0.12, 0.13, 0.23], "bonded_neighbours_Å": {"Ti144": "F154 1.74, O138 1.94, O137 2.06, O131 2.09, O155 2.17, O159 2.18, O161 2.22, C160 2.58"}, "bonds_that_tie_it_to_the_surface_Å": {"Ti144": [1.94, 2.06, 2.09]}, "ligands'_bonds_to_metal_atoms_Å": ["HCOO: O155–Ti144 2.17, O157–Ti140 1.94", "HCOO: O159–Ti144 2.18, O161–Ti124 2.10, O161–Ti144 2.22"], "rise_from_its_starting_place_Å": 0.7, "bader_charges_e": {"Ti144": 2.38, "O155": -1.21, "O157": -1.2, "O159": -1.17, "O161": -1.26, "sum over the ligands": -1.17}, "gap_eV": {"r²SCAN+rVV10": 2.76, "HSE06-D3(BJ)": 3.94}, "band_edges_from_the_vacuum_eV": {"r²SCAN+rVV10": {"highest_filled": -8.51, "lowest_empty": -5.75}, "HSE06-D3(BJ)": {"highest_filled": -9.36, "lowest_empty": -5.43}}, "dipole_e_Å": 0.55, "positions_Å": "Ti124 7.54 9.08 18.21; O131 7.53 4.27 18.60; O137 9.35 5.80 19.23; O138 5.72 5.79 19.13; Ti140 3.77 6.17 19.21; Ti144 7.44 5.80 20.02; F154 7.60 4.47 21.13; O155 6.09 6.40 21.61; C156 4.91 6.17 21.90; O157 3.96 5.84 21.10; H158 4.61 6.24 22.96; O159 8.62 6.87 21.52; C160 8.34 7.98 21.07; O161 7.57 8.02 20.02; H162 8.69 8.92 21.51"}, {"state": "HCOOH", "formula": "CH₂O₂", "bonded_neighbours_Å": {"H1": "O2 0.97"}, "bader_charges_e": {"H1": 0.59, "O4": -1.21}}, {"state": "HF", "formula": "HF", "bonded_neighbours_Å": {"H1": "F2 0.92"}, "bader_charges_e": {"H1": 0.72, "F2": -0.72}}, {"state": "the surface without its Ti atom and 4 F", "formula": "Ti₄₇O₈₄F₂₀", "other_starts_relaxed_by_dft_lie_higher_by_eV": [0.09, 0.11, 0.27], "bonded_neighbours_Å": {"F151": "Ti123 1.98, Ti141 2.00", "O138": "Ti121 1.79, Ti140 1.85", "O118": "Ti124 1.79, Ti108 1.86", "O131": "Ti123 1.77, Ti121 1.84", "Ti123": "O131 1.77, O111 1.88, O115 1.97, O130 2.08, F151 1.98, F147 1.98", "Ti124": "O114 1.78, O118 1.79, O129 1.93, O127 1.93, O135 2.14", "Ti140": "O120 1.80, O137 1.84, O138 1.85, O134 1.94, O128 2.07", "Ti141": "F148 1.76, F151 2.00, F144 2.04, O134 1.86, O130 1.89, O117 2.06"}, "gap_eV": {"r²SCAN+rVV10": 2.94, "HSE06-D3(BJ)": 4.1}, "dipole_e_Å": 0.5, "positions_Å": "O118 18.85 7.41 17.59; Ti123 9.31 3.95 18.30; Ti124 18.87 9.12 18.12; O131 7.54 3.99 18.49; O138 16.89 5.73 19.19; Ti140 15.12 6.24 19.05; Ti141 11.41 6.06 19.31; F151 9.44 5.80 19.01"}, {"state": "TiF₂(HCOO)₂", "formula": "TiC₂H₂O₄F₂", "bonded_neighbours_Å": {"Ti1": "F3 1.75, F2 1.75, O8 1.99, O6 1.99, O4 2.17, O10 2.17, C5 2.42, C9 2.42"}, "bader_charges_e": {"Ti1": 2.4, "F2": -0.59, "F3": -0.59, "O4": -1.21, "O6": -1.18, "O8": -1.18, "O10": -1.21}, "homo_lumo_gap_eV": {"r²SCAN+rVV10": 4.27, "HSE06-D3(BJ)": 5.75}, "positions_Å": "Ti1 9.66 7.98 9.04; F2 9.28 8.73 10.57; F3 10.71 6.64 9.47; O4 10.26 7.83 6.96; C5 10.94 8.86 7.19; O6 10.90 9.38 8.36; H7 11.57 9.32 6.42; O8 8.03 6.91 8.60; C9 7.43 7.93 8.10; O10 8.02 9.02 8.07; H11 6.41 7.81 7.72"}, {"state": "TiF₄", "formula": "TiF₄", "bonded_neighbours_Å": {"Ti1": "F4 1.75, F5 1.75, F3 1.75, F2 1.75"}, "bader_charges_e": {"Ti1": 2.42, "F5": -0.61}}]}, "run_times": ["r²SCAN+rVV10 relaxation in our DFT code, with the learned potential PET-MAD choosing the steps, 17 runs (151 to 162 atoms): 128 to 750 s each on 16 vCPUs (AMD EPYC, AMD EPYC 9755, Intel Xeon).", "r²SCAN+rVV10 single point in our DFT code, with a search for lower electronic states, 17 runs (151 to 162 atoms): 358 to 950 s each on 16 vCPUs (AMD EPYC, AMD EPYC 9755, Intel Xeon).", "search for low forms with the learned potential PET-MAD and D3(BJ), 7 runs (151 to 162 atoms): 2,845 to 5,067 s each on 16 vCPUs (AMD EPYC, Intel Xeon).", "search for low forms with the learned potential PET-MAD and D3(BJ) (156 atoms): 3,564 s on 32 vCPUs (AMD EPYC).", "rev-vdW-DF2 single point in our DFT code, with a search for lower electronic states, 5 runs (151 to 162 atoms): 239 to 424 s each on 16 vCPUs (AMD EPYC, AMD EPYC 9755, Intel Xeon).", "RPBE single point in our DFT code, with a search for lower electronic states, 5 runs (151 to 162 atoms): 227 to 372 s each on 16 vCPUs (AMD EPYC, AMD EPYC 9755, Intel Xeon).", "HSE06-D3(BJ) single point in our DFT code, with a search for lower electronic states (156 atoms): 48 s on one H200.", "ωB97M-V single point in our DFT code, with a search for lower electronic states (156 atoms): 125 s on one H200.", "HSE06-D3(BJ) single point in our DFT code, with a search for lower electronic states, 4 runs (151 to 162 atoms): 53 to 57 s each on one H100.", "ωB97M-V single point in our DFT code, with a search for lower electronic states, 4 runs (151 to 162 atoms): 136 to 143 s each on one H100.", "search for a molecule's low forms with the learned potential OrbMol-v2, 4 runs (2 to 11 atoms): 11 to 25 s each on 8 vCPUs (AMD EPYC, Intel Xeon).", "r²SCAN+rVV10 relaxation of a molecule in our DFT code, with the learned potential OrbMol-v2 choosing the steps, 4 runs (2 to 11 atoms): 12 to 35 s each on 16 vCPUs (AMD EPYC).", "r²SCAN+rVV10 single point of a molecule in our DFT code, with a search for lower electronic states, 4 runs (2 to 11 atoms): 32 to 70 s each on 8 vCPUs (AMD EPYC).", "rev-vdW-DF2 single point of a molecule in our DFT code, with a search for lower electronic states, 4 runs (2 to 11 atoms): 18 to 96 s each on 8 vCPUs (AMD EPYC, Intel Xeon).", "RPBE single point of a molecule in our DFT code, with a search for lower electronic states, 4 runs (2 to 11 atoms): 9 to 54 s each on 8 vCPUs (AMD EPYC, Intel Xeon).", "HSE06-D3(BJ) single point of a molecule in our DFT code, with a search for lower electronic states, 2 runs (2 to 5 atoms): 19 to 28 s each on 8 vCPUs (AMD EPYC).", "ωB97M-V single point of a molecule in our DFT code, with a search for lower electronic states, 2 runs (2 to 5 atoms): 66 to 72 s each on 8 vCPUs (AMD EPYC).", "HSE06-D3(BJ) single point of a molecule in our DFT code, with a search for lower electronic states (11 atoms): 11 s on one H100.", "ωB97M-V single point of a molecule in our DFT code, with a search for lower electronic states (11 atoms): 19 s on one H100.", "HSE06-D3(BJ) single point of a molecule in our DFT code, with a search for lower electronic states (5 atoms): 11 s on one H200.", "ωB97M-V single point of a molecule in our DFT code, with a search for lower electronic states (5 atoms): 10 s on one H200."]}